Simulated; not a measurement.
{"formula": "Sr2CuO3", "space_group": "Immm", "property": "Raman spectrum", "method": {"name": "harmonic modes at Γ, from force constants by displacements in r²SCAN", "program": "The DFT code, with our own scripts for the modes and their symmetries", "known_error": "In our tests on 11 magnets with a gap, ten of them with a U, half of 62 measured Raman lines were met within 1.2%, and nine in ten within 3.8%."}, "notes": ["The magnetic order has less symmetry than the atoms, and the modes are averaged over its domains, so any splitting that it causes is left out.", "Scattering by magnons is left out.", "The remaining notes are on the crystal's structure and ground state.", "r²SCAN can choose the wrong magnetic order, or give one to a crystal that really has none."], "caution": "The crystal's structure or ground state is in some doubt; see the notes after the results.", "structure": {"cell": {"a": 3.51, "b": 3.915, "c": 12.639}, "sites": [["Sr", "4i", 0, 0, 0.3528], ["Cu", "2a", 0, 0, 0], ["O", "2d", 0.5, 0, 0.5], ["O", "4i", 0, 0, 0.1544]], "relaxed_in": "r²SCAN", "starting_structure": "a measured one from the Crystallography Open Database"}, "values": {"lines_allowed_by_symmetry": 6, "strongest_line_cm-1": null, "strongest_line_percent_of_area": null, "strongest_line_efficiency_1e-9_per_cm_per_sr": null, "total_efficiency_1e-9_per_cm_per_sr": null, "lines": [{"frequency_cm-1": 120, "symmetry": "B2g", "kinetic_energy_and_motion": "Sr 93%"}, {"frequency_cm-1": 127, "symmetry": "B3g", "kinetic_energy_and_motion": "Sr 98%"}, {"frequency_cm-1": 204, "symmetry": "Ag", "kinetic_energy_and_motion": "Sr 99%"}, {"frequency_cm-1": 207, "symmetry": "B2g", "kinetic_energy_and_motion": "O 93%"}, {"frequency_cm-1": 316, "symmetry": "B3g", "kinetic_energy_and_motion": "O 98%"}, {"frequency_cm-1": 480, "symmetry": "Ag", "kinetic_energy_and_motion": "O 99%; stretches Cu–O"}], "optical_modes_by_where_symmetry_allows_them": {"Raman": "2Ag + 2B2g + 2B3g", "infrared": "3B1u + 3B2u + 3B3u"}}, "ground_state": {"method": "r²SCAN", "program": "dft", "energy_above_hull_meV_per_atom": 0, "magnetic_order": "antiferromagnetic"}, "notes_on_the_results": {"notes": ["The lines' areas aren't calculated. The DFT code gives a magnet's only in a GGA, and in PBEsol without a U this one has no gap, or almost none.", "A separate calculation of its harmonic spectrum, by frozen waves, found no imaginary mode at its own wavevectors.", "The remaining notes are on the crystal's structure and ground state.", "Without a U, the gap in r²SCAN of a compound with moments on an open d shell can be several times too narrow."]}, "run_times": {"this_property": ["r²SCAN finite-difference Γ-point phonons with their ground state (12 atoms, 135 k-points, spin-polarised): 14 min on 16 vCPUs (Intel Xeon).", "PBEsol single point (12 atoms, 60 k-points, spin-polarised): 20 s on 4 vCPUs (Intel Xeon).", "Together these used 3.8 vCPU-hours."]}}